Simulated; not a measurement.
{"property": "capture of carriers at a defect's level", "host": "α-quartz SiO₂", "formula": "SiO2", "space_group": "P3_221", "defect": "C on a site of Si next to an interstitial F", "symbol": "C_Si–F_i", "level": "(+1/0)", "method": "Every value is calculated by DFT, and not measured, in our plane-wave PAW DFT code. Each is under its method's name: the screened hybrid HSE06; DD-r²SCAN, which is r²SCAN with a share of 1/ε∞ = 0.417 of unscreened exact exchange; the middle-range hybrid HISS; or plain r²SCAN, whose gap is too narrow. The cell has 144 sites, on r²SCAN's lattice, with one mean-value k-point and smooth cutoffs centred on 510 eV (HSE06 and HISS) and 570 eV (DD-r²SCAN and r²SCAN). Each charge's start came from a search of many sites, shapes and spins in r²SCAN and HSE06, on an earlier build. HSE06 relaxed those starts. To find two states that a downhill path joins, one charge's structure is then given the other charge and relaxed. Each method relaxed both states at those spins, and followed each along the line through the minima, with closed shells kept unpolarised. Lower electronic states were searched for at both minima's structures, and not at the other points. The points take a looser SCF tolerance than the default, which moved a test's energy by under 0.2 meV. Where the carrier leaves its orbital on the defect, the difference of the two curves is extended as a straight line. Levels have Kumagai and Oba's correction (Phys. Rev. B 89, 195205), and count from that method's own band edges. The ions beyond the cell are added, as a second vibration that a point charge displaces, to the relaxation energies, Huang–Rhys factors, light, barriers and cross-sections. Cross-sections follow Alkauskas, Yan and Van de Walle (Phys. Rev. B 90, 075202), on each method's anharmonic curves. All take HSE06's electron–phonon coupling with the bands within 26 meV of the edge, uncorrected for the cell's charge, and a point charge's Sommerfeld factor at HSE06's harmonic mean mass. That analysis is by our own code. There is no spin–orbit coupling, dispersion term, vibrational entropy or narrowing of the gap by vibrations.", "lab_check": {"result": "This kind missed most of the marks that were set before it was compared with measurements. Only its levels passed. The figures are HSE06's, mostly for Si, Ge and GaN, and no gate oxide or silicon nitride was checked.", "levels": "Passed in HSE06 and DD-r²SCAN, and missed in the other two. 55 of 57 were found, and missed by 0.13 eV on average (10% of the gap), and by up to 0.67. DD-r²SCAN's missed by 0.13, HISS's by 0.18 and r²SCAN's by 0.28. Differences within a host missed by 0.14 eV, which is 90% of their mean size, though those over 0.2 eV had the right sign in 93% of pairs. The only three in oxides (Ga₂O₃ and ZnO) were all about 0.4 eV too shallow (34 to 71% of their depth). HSE06's gaps of GaN and AlN are 8% too narrow, and the other hybrids' 5 to 16% too wide. Oxides' gaps may be further off.", "relaxation_energies": "Missed. 20 were too large by 0.17 eV on average (53% of the measured mean), as an offset and not a factor, and the other hybrids' were larger still. In GaN about 0.07 eV of that comes from how the measured ones are defined. Changes within a host were good to 28%, and those over 0.1 eV had the right sign in 96% of pairs. Ten phonon energies were 37% too low, largely as they leave out the ions beyond the cell.", "light": "Missed. All 16 energies were too low, by 0.45 eV on average (17%; DD-r²SCAN's missed by 12% and HISS's by 11%) and by up to 1.3 in ZnO, though changes over 0.2 eV within a host all had the right sign. Ten widths in GaN were within 11% on average, but their order was unreliable.", "cross_sections": "Missed badly. 30 of 44 got a value. The 16 that release under three times their relaxation energy were off by a median factor of 10, and by up to 10⁵. The other 14 were off by a median factor of about 6,000, and by up to 10¹⁰ or more, nearly all too low, as were all 7 at attractive centres.", "barriers": "Missed. The cross-sections' own had a value for only 11, which missed by 0.02 eV on average, or as much as their size. Of the 16 classical barriers on the curves, 8 were under 0.1 eV, and the rest were 0.12 to 2.3 eV. So a high barrier or a small cross-section here doesn't show that the real capture is slow."}, "known_error": "A random sample, of 69 levels of 25 defects, was repeated in HSE06 in a cell about twice as large, at one k-point. In gaps over 2 eV the levels moved by 0.3% of the gap on average, the relaxation energies by 1.5% of their mean and the barriers by 5% of theirs. In narrower gaps those were 1.3%, 7% and 27%, the last mostly in a few cases. Cross-sections typically moved under twofold, but at worst by over 10⁵ (in Ge). By the later, fuller set of those repeats, about one in nine distances between the minima, and one in seven Huang–Rhys factors, moved by 10% or more. Searching 26 crossings in all coordinates changed their barriers by about 20% of their mean, and lowered 5 by over 0.1 eV. In a small cell, VASP's HSE06 repeated 172 sums of the two relaxation energies to 0.3% of their mean in the wider gaps, and to 0.5% in the narrower. In one more it ended in another electronic state, and was 55% higher. A barrier that rests on an extended curve is rough. Searching 61 defects again, with three times the random moves, found a lower state at 7 of their 183 stable charges (4%).", "definitions": "Q is the mass-weighted distance along the straight line from the higher charge's minimum (x = 0) to the lower's (x = 1). A charge's relaxation energy is its energy at the other's structure above its own minimum. Its phonon energy is from the cell's curvature along Q about that minimum, and its Huang–Rhys factor counts the phonons in its relaxation. A barrier on the curves is the least classical energy at which the two states meet, with the carrier at its band's edge. Tunnelling or a crossing off the line can make a real activation energy far lower, and a repulsive centre's field adds to it. Marcus's is (released − λ)²/4λ, for the mean relaxation energy λ, where the two are within twofold. A capture is inverted if it releases more than the final charge's relaxation energy. Light's energies are vertical ones, between the level and that band's edge. They're given where they lie in the gap and both charges keep the carrier on the defect, and don't show that it glows. A width is at half height, for a Gaussian. It takes one vibration along the line for all those in the cell, and so is narrower than they would give wherever soft and stiff ones both take part. A cross-section is for direct capture by many phonons alone, into one final structure, and is the coefficient over √(3kT/m), with the density-of-states mass. It leaves out capture through excited or hydrogen-like states, other vibrations, Auger capture and light, so a real one can be far larger. The carrier is taken to be in its band, though many oxides trap holes by themselves. A host's atom between the sites, with an empty site beside it, has sometimes just swung aside by about 1 Å, with its bonds whole. A small v is a vacancy.", "notes_with_values_in_HSE06_unless_they_name_another_method": ["Some of these results are doubtful; see the notes after them."], "band_gap_eV": {"HSE06": 7.82, "DD-r²SCAN": 10.58, "HISS": 8.97, "r²SCAN": 6.61}, "level_above_valence_band_eV": {"HSE06": 3.07, "DD-r²SCAN": 4.44, "HISS": 3.64, "r²SCAN": 2.11}, "distance_between_the_minima_u½Å": {"HSE06": 11.51, "DD-r²SCAN": 11.81, "HISS": 11.75, "r²SCAN": 11.56}, "longest_move_of_an_atom_Å": {"HSE06": 1.51, "DD-r²SCAN": 1.52, "HISS": 1.52, "r²SCAN": 1.53}, "part_of_each_relaxation_energy_from_ions_beyond_the_cell_eV": 0.33, "states": [{"charge": 1, "net_spin_μB": 0, "structure_in_HSE06": "One O lies between the sites, with 1 C at 1.29 Å and 1 O at 1.40 Å. One C lies 0.83 Å from a 4-fold site of Si, with 3 O at 1.25 to 1.29 Å. One F lies on a 2-fold site of O, with 1 Si at 1.58 Å.", "relaxation_is_a_rough_one_from_an_extended_curve_in": "r²SCAN", "relaxation_energy_eV": {"HSE06": 4.21, "DD-r²SCAN": 5.13, "HISS": 4.9, "r²SCAN": 3.49}, "phonon_energy_meV": {"r²SCAN": 40}, "Huang_Rhys_factor": {"r²SCAN": 82.0}}, {"charge": 0, "net_spin_μB": 1, "structure_in_HSE06": "One O lies between the sites, with 1 C at 1.35 Å, 3 O at 2.04 to 2.31 Å and 1 F at 2.17 Å. One C lies 0.45 Å from a 4-fold site of Si, with 4 O at 1.35 to 1.39 Å. One F lies 0.83 Å from a 2-fold site of O, with 1 Si at 1.58 Å.", "relaxation_energy_eV": {"HSE06": 4.28, "DD-r²SCAN": 4.65, "HISS": 4.45, "r²SCAN": 4.07}, "phonon_energy_meV": {"r²SCAN": 45}, "Huang_Rhys_factor": {"r²SCAN": 86.0}}], "electron_capture": {"reaction": "C_Si–F_i(+1) + e⁻ → C_Si–F_i(0)", "centre": "attractive", "energy_released_eV": {"HSE06": 4.75, "DD-r²SCAN": 6.14, "HISS": 5.33, "r²SCAN": 4.5}, "barrier_on_the_curves_eV": {"r²SCAN": "not found, as too few points count"}, "Marcus's_barrier_eV": {"HSE06": 0.01, "DD-r²SCAN": 0.08, "HISS": 0.02, "r²SCAN": 0.03}, "emitted_light_eV": {"HSE06": 0.47, "DD-r²SCAN": 1.49, "HISS": 0.88, "r²SCAN": 0.43}}, "hole_capture": {"reaction": "C_Si–F_i(0) + h⁺ → C_Si–F_i(+1)", "centre": "neutral", "energy_released_eV": {"HSE06": 3.07, "DD-r²SCAN": 4.44, "HISS": 3.64, "r²SCAN": 2.11}, "Marcus's_barrier_eV": {"HSE06": 0.08, "DD-r²SCAN": 0.01, "HISS": 0.06, "r²SCAN": 0.18}, "absorbed_light_that_frees_the_carrier_eV": {"HSE06": 7.35, "DD-r²SCAN": 9.09, "HISS": 8.09, "r²SCAN": 6.18}}, "agreement_between_methods": {"the_level_lies": {"in the gap's lower half": "HSE06, DD-r²SCAN, HISS and r²SCAN"}, "the_electron's_capture_is": {"inverted": "HSE06, DD-r²SCAN, HISS and r²SCAN"}, "the_hole's_capture_is": {"not inverted": "HSE06, DD-r²SCAN, HISS and r²SCAN"}}, "atoms_in_HSE06": {"orbital_that_takes_the_carrier": "By Löwdin's projections at x = 0.7 and one k-point, which can make like atoms differ, it has 49% on O1 (mostly p) and 43% on O4 (mostly p), and 0% on the half of the atoms that is furthest from the defect.", "bonds_and_near_distances_that_change_most_Å_from_+1_to_0": ["O4–C1 2.293 → 1.389", "O1–O4 1.402 → 2.043", "O2–C1 1.249 → 1.374", "Si2–O3 1.734 → 1.627", "O3–C1 1.268 → 1.374", "Si3–O2 1.716 → 1.633"], "columns": "atom | place at x = 0, in Å from the defect's middle | move to x = 1, in Å | moments at x = 0 and 1, in μB | Bader charges likewise", "nearest_atoms": ["C1 | -0.94 -0.06 0.33 | 0.76 0.01 0.35 | 0.00 0.02 | 2.47 2.32", "F1 | 0.91 0.91 -0.99 | -0.36 0.10 -0.64 | 0.00 0.05 | -0.87 -0.85", "O1 | 0.03 -0.85 0.66 | 1.07 0.99 -0.39 | 0.00 0.76 | -0.69 -0.68", "O2 | -1.24 1.02 0.89 | 0.34 0.08 0.01 | 0.00 0.00 | -1.41 -1.43", "O3 | -1.58 -0.51 -0.66 | 0.63 -0.34 0.54 | 0.00 0.00 | -1.37 -1.44", "O4 | 0.90 -0.40 1.67 | -0.76 -0.24 0.24 | 0.00 0.15 | -0.71 -1.33", "Si1 | 1.36 2.31 -1.56 | -0.12 0.11 -0.18 | 0.00 0.00 | 3.36 3.35", "Si2 | -1.29 -1.94 -1.60 | 0.23 0.03 0.25 | 0.00 0.00 | 3.34 3.35", "Si3 | -1.16 2.29 2.04 | 0.09 -0.02 -0.01 | 0.00 0.00 | 3.35 3.35"]}, "host_crystal": {"primitive_cell_Å": ["4.9192 0.0000 0.0000", "-2.4596 4.2602 0.0000", "0.0000 0.0000 5.4160"], "supercell_matrix": [[-2, 1, 0], [-2, -3, 0], [2, 1, 2]], "nearest_image_Å": 13, "means_over_directions_in_r²SCAN": {"optical_permittivity": 2.4, "static_permittivity": 4.5, "mean_longitudinal_optical_phonon_meV": 124}, "masses_of_one_band_and_valley_in_HSE06": {"electron": {"density_of_states": 0.49, "harmonic_mean": 0.49}, "hole": {"density_of_states": 4.2, "harmonic_mean": 3.0}}}, "notes_on_the_results": {"notes_with_values_in_HSE06_unless_they_name_another_method": ["The search for starts, in HSE06 or r²SCAN, met a state well under its own lowest C_Si–F_i(+1), at this charge or another, in which the host had rearranged further or another defect had formed. That state wasn't taken as a start.", "At the other charge's structure C_Si–F_i(+1) has a lower electronic state than the one whose values are given: by 0.67 eV in HSE06 (net spin 2 μB), 1.26 eV in DD-r²SCAN (net spin 2 μB) and 0.84 eV in HISS (net spin 2 μB).", "In C_Si–F_i(+1) an atom has taken another's site.", "The search for starts, in HSE06 or r²SCAN, met a state well under its own lowest C_Si–F_i(0), at this charge or another, in which the host had rearranged further or another defect had formed. That state wasn't taken as a start.", "In HSE06, DD-r²SCAN and HISS the two states didn't keep one localised orbital and their own minima along the line, so there are no curves.", "In r²SCAN the carrier changes its orbital on the defect between the minima. The curves keep to one orbital, so barriers beyond that change are less sure.", "In r²SCAN a curve has a hump between the minima, so the straight line is a poor path, and its barriers, phonon energies and cross-sections may be far off.", "A level that involves a strongly relaxed state can depend on the cell. "]}, "run_times": ["HSE06 relaxation and search for lower electronic states in our DFT code, 3 runs (145 atoms): 18 to 37 s each on one H100.", "HSE06 in our DFT code: both charges' relaxations, the points of both curves, and the searches for lower electronic states (145 atoms): 228 s on one H100.", "HSE06 relaxation of the perfect supercell, and band edges in the primitive cell, in our DFT code (144 atoms): 15 s on one H200.", "DD-r²SCAN in our DFT code: both charges' relaxations, the points of both curves, and the searches for lower electronic states (145 atoms): 357 s on one H100.", "DD-r²SCAN relaxation of the perfect supercell, and band edges in the primitive cell, in our DFT code (144 atoms): 16 s on one H200.", "HISS in our DFT code: both charges' relaxations, the points of both curves, and the searches for lower electronic states (145 atoms): 266 s on one H100.", "HISS relaxation of the perfect supercell, and band edges in the primitive cell, in our DFT code (144 atoms): 24 s on one H200.", "r²SCAN in our DFT code: both charges' relaxations, the points of both curves, and the searches for lower electronic states (145 atoms): 945 s on 32 vCPUs (AMD EPYC 9755).", "r²SCAN relaxation of the perfect supercell, and band edges in the primitive cell, in our DFT code (144 atoms): 10 s on 32 vCPUs (AMD EPYC)."]}